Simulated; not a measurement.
{"formula": "La5Sc4Au4", "space_group": "I4/m", "property": "Bader charges", "method": {"name": "r²SCAN, with Bader's analysis of the density", "program": "our DFT code", "known_error": "In our tests on over 100 crystals, our DFT code's and VASP's mean charges of an element differed by 0.01 e in the median, and by about 0.3 e at most, in perchlorates, where our DFT code's match a calculation with all the electrons."}, "notes": ["Sites are numbered by element in the order of the structure's list, and are given only where an element's atoms differ by 0.05 e or more.", "A Bader charge is not an oxidation state: in a salt it's usually smaller, and in an alloy it also counts how the atoms share the space.", "Our own script averages the atoms' charges, and gives any maximum of the density on a bond between two like atoms of a non-metal or metalloid to those atoms.", "The values leave out spin–orbit coupling."], "caution": "Some of these results are doubtful; see the notes after them.", "values": {"mean_charges_e": null}, "structure": {"cell": {"a": 13.516, "c": 3.875}, "sites": [["La", "2a", 0, 0, 0], ["La", "8h", 0.2906, 0.3577, 0], ["Sc", "8h", 0.1167, 0.5742, 0], ["Au", "8h", 0.043, 0.2416, 0]], "relaxed_in": "r²SCAN", "starting_structure": "a calculated one from the Alexandria database"}, "ground_state": {"method": "r²SCAN", "program": "our DFT code", "energy_above_hull_meV_per_atom": 94, "magnetic_order": "antiferromagnetic", "kind_of_order_is_decided_in_this_method": false}, "notes_on_the_results": {"notes": ["A run for this analysis departs from the ground state's: a moment differs by 0.48 μB. So one of the two isn't converged, or they are in different states. For that reason its figures, which follow, don't count as the crystal's values.", "Bader charges, in e, as each element's mean: La +1.02, Sc +0.87 and Au −2.14.", "Where an element's atoms differ, their charges by site are: La1 +0.91 and La2 +1.05.", "The atoms' regions have mean volumes, in Å³, of: La 27.6, Sc 18.5 and Au 35.5.", "The remaining notes are on the crystal's structure and ground state.", "Started from a learned potential's guess instead, DFT relaxes the crystal into another form, with space group I4/m and 27.22 Å³ per atom, which is 17 meV per atom lower, and which the energy above the hull doesn't count.", "DFT often gives a metal weak moments that the real one lacks, so this one's may not be real."]}, "run_times": {"this_property": ["Our DFT code, r²SCAN single point with Bader charges (26 atoms, 162 k-points, spin-polarised): 22 min on 16 vCPUs (AMD EPYC)."]}}